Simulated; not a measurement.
{"formula": "Gd2YMg3Pd2Au", "space_group": "Amm2", "property": "Mössbauer parameters", "of": {"nucleus": "155Gd"}, "method": {"name": "r²SCAN", "program": "dft", "known_error": "In our tests its isomer shifts missed 17 measured ones by 0.02 mm/s on average, of a range of 0.7."}, "notes": ["The parameters are for atoms at rest. Velocities are for the γ ray of 86.5 keV. The coupling is eQVzz, for the ground level's tabulated quadrupole moment Q of +1270 mb (Stone, IAEA, INDC(NDS)-0833, 2021).", "The isomer shift is against a source in SmPd₃, from the density at the nucleus by a straight line that is fitted to the measured shifts of 17 sites. Thirteen of those sites are in closely related silicides, and none is in an oxide. In our tests on three metals, Vzz was 0.4 to 1.6 times the measured one.", "Spin–orbit coupling is left out, which can move the gradients at and beside Gd and Au. In our tests it moved some heavy elements' by next to nothing, and Bi's in Bi₂Se₃ by over half.", "The gradients are those of the magnetic state, whose order, uneven filling of the orbitals or slight distortion can give a site a gradient or an asymmetry that the structure's symmetry forbids.", "The remaining notes are on the crystal's structure and ground state.", "r²SCAN can choose the wrong magnetic order in a metal."], "structure": {"cell": {"a": 4.084, "b": 13.042, "c": 7.501}, "sites": [["Gd", "4d", 0, 0.2075, 0], ["Y", "2a", 0, 0, 0.3779], ["Mg", "2b", 0.5, 0, 0.0402], ["Mg", "4e", 0.5, 0.1228, 0.668], ["Pd", "4e", 0.5, 0.1662, 0.2925], ["Au", "2a", 0, 0, 0.7917]], "relaxed_in": "r²SCAN", "starting_structure": "a calculated one from the Open Quantum Materials Database"}, "values": {"sites": {"Gd": {"isomer_shift_mm_per_s": 0.22, "quadrupole_coupling_mm_per_s": 1.49, "Vzz_1e21_V_per_m2": 3.4, "asymmetry": 0.77, "Vzz_axis": "at 65° to its shortest bond (to Pd)"}}}, "ground_state": {"method": "r²SCAN", "program": "dft", "energy_above_hull_meV_per_atom": 4, "magnetic_order": "antiferromagnetic"}, "notes_on_the_results": {"notes": ["No hyperfine field is given, since in our tests at Eu and Gd its contact part was 3 to 8 times the whole measured field."]}, "run_times": {"this_property": ["r²SCAN single point with electric field gradients, 2 runs (18 atoms, spin-polarised): 50 s (240 k-points) and 91 s (576 k-points) on 16 vCPUs (AMD EPYC)."]}}